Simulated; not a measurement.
{"formula": "ScWN3", "space_group": "R3c", "property": "point defect", "of": {"defect": "Zr on Sc's site"}, "method": {"name": "HSE06 supercell at one k-point, with the atoms held where r²SCAN left them after a search in PBEsol, and corrected for its size", "program": "VASP 6.6.1, with our DFT code for the band gap and the permittivities, and pydefect 0.10.1 for the correction"}, "notes": ["Charges from +1 to −1 were calculated, in a supercell of 80 atoms whose images lie 10.6 Å apart. There, at one mean-value k-point, away from Γ, VASP relaxed ten defect structures with PBEsol, and then, with r²SCAN, the best at each charge that the defect held. A relaxation stops, often at its first step in the second functional, once it is predicted to gain under 4 meV more in the first or 8 meV in the second, and that gain is counted. One that runs out of steps may have up to 50 meV left. The size correction (after Kumagai and Oba) uses a static permittivity of 23 to 90 by axis.", "Only the nearest neighbours are listed, so longer bonds may be left out.", "The remaining notes are on the crystal's structure and ground state.", "The gap in r²SCAN is typically 20 to 30% too narrow, by our tests.", "With spin–orbit coupling a gap in r²SCAN is usually too narrow, so it needn't be nearer the real one than the gap without."], "caution": "Some of these results are doubtful; see the notes after them.", "values": {"host_band_gap_eV": 2.44, "stable_charges": [1, 0], "transition_levels": [{"charges": "+1/0", "above_valence_band_eV": 2.44, "below_conduction_band_eV": 0.0, "kind": "shallow donor"}]}, "structure": {"cell": {"a": 5.318, "c": 14.16}, "sites": [["Sc", "6a", 0, 0, 0], ["W", "6a", 0, 0, 0.2207], ["N", "18b", 0.0545, 0.3402, 0.2782]], "relaxed_in": "r²SCAN", "starting_structure": "a calculated one from the Alexandria database"}, "ground_state": {"method": "r²SCAN", "program": "our DFT code", "energy_above_hull_meV_per_atom": 49, "magnetic_order": "none"}, "notes_on_the_results": {"notes": ["VASP then ran HSE06 on two of the defect's structures and on the perfect cell, with the atoms held. Those are the states that were stable in r²SCAN or might become so, with any other spin that lay lowest in PBEsol but that neither of the two could hold, and the hybrid hasn't tested any other charge. The valence-band top is the perfect cell's highest level, moved by r²SCAN's step from its k-point to the true top, and the gap of 2.4 eV is HSE06's by our DFT code. These values leave out spin–orbit coupling, which narrows the ground state's gap by 0.11 eV.", "As the Fermi level rises through the gap, the defect's charge goes from +1 to 0. (+1/0) is shallow: no deeper state of its electron was found, and a hydrogen-like model with a calculated band mass of 0.6 free-electron masses binds it by under 0.01 eV. No negative state was found to be stable in the gap.", "Counting from the valence-band top, the study from r²SCAN's energies, in the same gap, has (+1/0) shallow, under 0.01 eV from the conduction-band bottom by a hydrogen-like model.", "At a charge of +1, it has 6 N at 2.15 to 2.29 Å, where Sc had 6 N at 2.19 to 2.27 Å.", "In HSE06 some of the charge is in a band at a charge of 0, so that state is left out.", "Where Zr has a partly filled d or f shell, its levels are less sure, since its structures and spins come from semilocal functionals, and a hybrid too can misplace such a shell. At a charge of −1 the extra electrons spread widely from each of the search's usual starting structures that settled in PBEsol, whose conduction band lies too low. So four distorted starting structures were relaxed again at a k-point where that band lies 0.39 eV higher. None gave a settled structure with those electrons localised in the gap. A DX centre isn't ruled out.", "These further numbers aren't settled. A state at a charge of 0 isn't counted, since some of the charge is in a band. If it is counted, then by HSE06's own states, at +1 and 0, (+1/0) lies 0.09 eV below the conduction-band bottom. The energy of so spread an electron depends on the cell. At its one k-point, the perfect crystal's lowest empty level lies 0.10 eV above the conduction-band bottom, and the electron gains up to 0.14 eV by exchange with itself.", "A shallow level's depth isn't the hybrid's own, since the model takes its mass and permittivity from the study in r²SCAN. HSE06 often makes so wide a gap too narrow, by a few tenths of an eV or, in the widest, by over 2 eV, so levels may lie further from one edge or both than is given, and one just inside the true gap may be missed."], "on_the_method": {"known_error": "Twenty donors' levels were 0.13 eV from measured ones on average, but the eight deeper than 0.1 eV were 0.3 off and the worst 1.2."}}, "run_times": {"this_property": ["Our DFT code, r²SCAN single point (10 atoms, 108 k-points): 9 s on 4 vCPUs (AMD EPYC).", "Our DFT code, HSE06 single point with band energies (10 atoms, 108 k-points, bands at 4 k-points): 41 s on 16 vCPUs (AMD EPYC).", "Our DFT code, r²SCAN single point with band energies (10 atoms, 196 k-points, bands at 4 k-points): 10 s on 4 vCPUs (AMD EPYC).", "Our DFT code, r²SCAN DFPT Γ-point phonons, permittivity and Born charges with their ground state (10 atoms, 5×5×5 k-mesh, further k-points of its own for the field's response): 23 s on 16 vCPUs (AMD EPYC).", "pydefect, finite-size charge corrections, 10 runs: 2 to 3 s each on 4 vCPUs, summing to 21 s.", "Its runs, timed or not, include those on the perfect crystal, and the semilocal search for the defect's structures."]}}